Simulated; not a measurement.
{"formula": "NH4MgPO4·6H2O", "space_group": "Pmn2_1", "property": "spin–orbit splittings at the band edges", "method": {"name": "r²SCAN with spin–orbit coupling", "program": "dft", "known_error": "In our tests on 11 semiconductors with no atom heavier than tellurium, r²SCAN's split-off energies were typically 5% under the measured ones (in Carrier and Wei, arXiv:cond-mat/0403409), while its gaps are usually too narrow, and its spin splittings have had only one test against measurement (Sakano et al., arXiv:1205.3005)."}, "notes": ["The bands, and so the gap, were made self-consistent with spin–orbit coupling, with no atom moved.", "Coordinates of k are in the reciprocal axes of the conventional cell.", "The remaining notes are on the crystal's structure and ground state.", "In a crystal of molecules, the gap in r²SCAN+rVV10 was typically 35 to 45% narrower than by G₀W₀ in our tests."], "values": {"r²SCAN_gap_without_the_coupling_eV": 5.51, "r²SCAN_gap_with_the_coupling_eV": 5.51, "valence_top_at": "near k = (0.33, 0.5, 0)", "conduction_bottom_at": "Γ", "valence_spin_splitting_meV": 3, "conduction_spin_splitting_meV": 0, "conduction_spin_splitting_coefficient_α_eV_Å": "under 0.05"}, "structure": {"cell": {"a": 6.902, "b": 6.049, "c": 11.128}, "sites": [["N", "2a", 0, 0.1217, 0.0003], ["H", "2a", 0, 0.1449, 0.0915], ["H", "2a", 0, 0.2709, 0.9529], ["H", "2a", 0, 0.678, 0.3959], ["H", "2a", 0, 0.7769, 0.5278], ["H", "4b", 0.1205, 0.0275, 0.9803], ["H", "4b", 0.1169, 0.5084, 0.2412], ["H", "4b", 0.1808, 0.877, 0.7166], ["H", "4b", 0.1798, 0.6673, 0.9331], ["H", "4b", 0.202, 0.2953, 0.5544], ["H", "4b", 0.2512, 0.1245, 0.7298], ["Mg", "2a", 0, 0.1289, 0.3613], ["P", "2a", 0, 0.499, 0.733], ["O", "2a", 0, 0.4469, 0.2819], ["O", "2a", 0, 0.5198, 0.8714], ["O", "2a", 0, 0.7314, 0.6752], ["O", "2a", 0, 0.8163, 0.4412], ["O", "4b", 0.1839, 0.3755, 0.6918], ["O", "4b", 0.2062, 0.0304, 0.2411], ["O", "4b", 0.2224, 0.235, 0.4718]], "relaxed_in": "r²SCAN+rVV10", "starting_structure": "a measured one from the Crystallography Open Database"}, "ground_state": {"method": "r²SCAN+rVV10", "program": "dft", "energy_above_hull_meV_per_atom": 0, "magnetic_order": "none"}, "notes_on_the_results": {"notes": ["Without the coupling, neither edge is a threefold level that lies clear of the other bands, so no split-off energy is given.", "Spins at the valence edge: the band's two branches lie 3.4 meV apart. The edge lies 0.152 Å⁻¹ from the zone-boundary point k = (0.5, 0.5, 0), where time reversal makes them meet, and 14 meV higher than the band there. That is more than the splitting, so the edge has been moved by something else, and no linear coefficient describes it.", "Spins at the conduction edge: the band's two branches lie within 1 meV of each other. Near Γ they have no splitting that is linear in k, or one with a coefficient under 0.05 eV Å."]}, "run_times": {"this_property": ["r²SCAN single point (58 atoms, 24 k-points): 25 s on 4 vCPUs (AMD EPYC).", "r²SCAN single point (58 atoms, 90 k-points): 10 s on 16 vCPUs (AMD EPYC).", "r²SCAN single point with band energies, 2 runs (58 atoms, 24 k-points): 16 s (bands at 58 k-points) and 23 s (bands at 14 k-points) on 16 vCPUs (AMD EPYC).", "r²SCAN+SOC single point with band energies (58 atoms, 24 k-points, with a search for the band edges over many further k-points): 2.0 min on 16 vCPUs (AMD EPYC).", "Together these used 47 vCPU-minutes."]}}